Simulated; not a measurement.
{"formula": "Fe2SiO4", "space_group": "Pnma", "property": "refractive index and optical absorption", "method": {"name": "r²SCAN+U by independent particles, moved to HSE06's gap, without excitons, local fields, phonons or spin–orbit coupling", "program": "dft", "known_error": "We have no test on magnets, and in our tests on 54 other crystals with direct gaps over 1.2 eV, it missed the refractive index measured below the gap by 3% on average."}, "notes": ["In a magnet one shift for all transitions is crude, and those within an ion's own shell, which colour many such crystals, are missing.", "The onsets share the error of HSE06's gap. In our tests on 44 magnetic insulators of 3d metals, HSE06 missed the measured gap, mostly an edge of absorption, by 0.7 eV on average, and was usually too wide.", "The remaining notes are on the crystal's structure and ground state.", "In our tests on oxides, the gap in r²SCAN with a U missed measured ones by 0.5 eV on average, and was about as often too wide as too narrow.", "r²SCAN+U can choose the wrong magnetic order, or give one to a crystal that really has none."], "caution": "The crystal's structure or ground state is in some doubt; see the notes after the results.", "structure": {"cell": {"a": 10.501, "b": 6.102, "c": 4.833}, "sites": [["Fe", "4a", 0, 0, 0], ["Fe", "4c", 0.22, 0.25, 0.4846], ["Si", "4c", 0.4024, 0.25, 0.9306], ["O", "4c", 0.0461, 0.25, 0.709], ["O", "4c", 0.4087, 0.25, 0.2671], ["O", "8d", 0.1664, 0.5365, 0.291]], "relaxed_in": "r²SCAN+U (U = 2.5 eV on Fe)", "starting_structure": "a measured one from the Crystallography Open Database"}, "values": {"refractive_index_at_long_wavelengths": 1.83, "electronic_permittivity": 3.35, "refractive_index_at_589_nm": 1.86, "refractive_index_at_589_nm_by_polarisation": {"along a": 1.84, "along b": 1.87, "along c": 1.87}, "birefringence_at_long_wavelengths": 0.031, "birefringence_at_589_nm": 0.034, "abbe_number": 38, "onset_of_direct_absorption_at_1_per_μm_eV": 3.78, "onset_above_band_gap_eV": 0.66, "onset_of_direct_absorption_at_10_per_μm_eV": 5.43, "direct_absorption_at_589_nm_per_μm": 0, "efficiency_of_an_ideal_solar_cell_0.5_μm_thick_by_direct_absorption_percent": 0.4}, "measured": ["Measured: electronic permittivity 3.5 (along b, 295 K, oscillator fit to polarized infrared reflectance).", "Measured: electronic permittivity 3.35 (along a, 295 K, oscillator fit to polarized infrared reflectance).", "Measured: refractive index 1.88 (fayalite, at 589 nm, mean of principal indices).", "Measured: refractive index 1.865 (olivine, at 589 nm, mean index).", "Measured: refractive index 1.86 (fayalite, at 589 nm, single value).", "Measured: refractive index 1.88 (fayalite, at 589 nm, single value for birefringent crystal).", "Measured: refractive index 1.86 (fayalite, at 589 nm, single listed value).", "Measured: size of the birefringence 0.052 (fayalite).", "Measured: size of the birefringence 0.05 (fayalite, at 589 nm)."], "ground_state": {"method": "r²SCAN+U", "program": "dft", "energy_above_hull_meV_per_atom": 0, "magnetic_order": "antiferromagnetic"}, "notes_on_the_results": {"notes": ["Every transition is moved up by 0.62 eV, which makes the least direct gap 3.19 eV, as in HSE06. The band gap in HSE06 is 3.12 eV, and without phonons nothing is absorbed between the two.", "The transition across r²SCAN+U's least direct gap, at Γ, is forbidden or nearly so: its Kane energy 2|p|²/m is under 0.01 eV. The first transition at that point whose mean Kane energy is 1 eV or more lies 2.58 eV higher.", "Direct absorption that is under 1 per μm, but can still matter in a thick piece, begins at the least direct gap of 3.19 eV.", "Some polarisation reaches 1 per μm at 3.74 eV, and each has done so by 4.17 eV. But they don't all reach it at once until 4.52 eV. By axis, it is first reached at 3.77 eV along a, 3.74 eV along b and 4.17 eV along c.", "Up to 10 eV, the mean ε₂, smoothed, has a peak of 3.2 at 8.2 eV.", "Sunlight (AM1.5G) offers 1.3 mA/cm² above the band gap of 3.12 eV, of which a film 500 nm thick on a mirror, with no reflection at its front, absorbs 0.2 by direct transitions. With only the radiative loss of a perfect absorber with that gap, a film's efficiency would be 0.4%.", "The remaining notes are on the crystal's structure and ground state.", "The lowest calculated mixture of competing phases rests on the fitted energy of Fe, with which that metal's compounds are usually off by 0.1 eV for each of its atoms, and seldom by over 0.3. Alloys and other metal-rich compounds of Fe are left out in r²SCAN+U, and one of them might lower the mixture."]}, "run_times": {"this_property": ["HSE06 single point with band energies (28 atoms, 30 k-points, bands at 6 k-points, spin-polarised): 1.8 min on 16 vCPUs (AMD EPYC).", "r²SCAN+U single point with independent-particle optics, 2 runs (28 atoms, 120 k-points, spin-polarised): 83 s (1 k-point for the optics, 81 empty bands) and 21 min (113 empty bands) on 16 vCPUs (AMD EPYC).", "Together these used 6.6 vCPU-hours."]}}